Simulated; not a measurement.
{"material": "amorphous SiO₂/largely crystalline HfO₂ with an oxide layer of 50% La and 50% Lu, at 10.9×10¹⁴ cations/cm²", "family": "thinner and thicker dipole layers between amorphous silica and largely crystalline hafnia", "design": {"dopant": "La", "codopant": "Lu", "share": 50, "cations": 12}, "added_cations_1e14_per_cm2": {"La": 5.44, "Lu": 5.44}, "method": "Learned potentials made this structure. NEP89 quenched the two films, and PET-MAD relaxed them, and then, with every mass set to 25 u, melted the middle of the stack at 5000 K, held it at 3200 K for 4.5 ps, cooled it to 1400 K in 9 ps and then to 100 K, and relaxed it. r²SCAN at 500 eV (PAW, Γ point, dipole correction) then relaxed it for up to 12 steps, towards 0.12 eV/Å. Atoms tagged 0 stayed where the potentials put them, and those tagged 2 moved as one body. The undoped stacks' and crystalline oxides' values were calculated beforehand in the DFT code, with the same PAW files. A threshold shift is the vacuum step of a blank, which is the same stack with a layer of HfO₂, less this stack's. The blank's layer has as many cations as this one. What HSE06 adds to the blank is taken from a blank with eight. No cell was tested for whether bonds still join the silica to the hafnia.", "check_against_measurements": "At this dose the method failed its check. With La, Al and Y, mean shifts from the blank were 0.37 V off, where predicting no shift gives 0.29, though the three came out in the measured order. From the stack with no layer, which wasn't the check's zero, they were 0.20 V off. The measured values were interpolated or scaled from other doses, and the other elements and quantities are unchecked at this one. Measured with La alone, in other stacks: −55 mV for each 10¹⁴/cm² (Suarez-Segovia et al., IEEE Electron Device Letters), and −0.35 V from a cap of unknown dose (Sato et al., VLSI Symposium 2008). No measured shift was compared for Lu.", "limits": "There is no silicon channel, gate metal or fixed charge, and the layer was put at the interface by hand. The potentials have no explicit long-range electrostatics. PET-MAD's energies favour large dipoles more than r²SCAN's do, so it probably exaggerates differences between layers. The slab's free faces can set its gap. The melt's height is fixed by an assumed volume for each oxide, which the added thickness mostly repeats.", "note": "This is one small glass. Its step scatters from glass to glass by 0.6 to 1.2 V, depending on the layer, so only the mean of many is a prediction. A state's shares are as the DFT code divides it among the atoms, and another division would give other shares.", "zero_of_the_shifts": "The blank only adds HfO₂ to HfO₂, which should shift nothing, yet its vacuum step lies 0.41 ± 0.05 V from that of the stack with no layer, for an unknown cause. So the zero of these shifts is unsure by about that much, and those from the blank were mostly more negative than the measured ones.", "threshold_shift_of_all_cells_V": {"mean": -0.626, "standard_error": 0.07, "cells": 127, "mean_from_the_stack_with_no_layer": -0.213}, "r2SCAN": {"vacuum_step_hafnia_less_silica_eV": -0.722, "slab_gap_eV": 4.091, "highest_filled_state_shares": {"Si": 0.01, "O": 0.92, "Hf": 0.0, "Lu": 0.03, "La": 0.04}, "lowest_empty_state_shares": {"Si": 0.08, "O": 0.58, "Hf": 0.01, "Lu": 0.03, "La": 0.31}, "threshold_shift_V": -1.86, "largest_force_left_eV_per_angstrom": 0.453, "dopants": {"La": {"effective_coordination_number": 4.38, "oxygen_bond_angstrom": 2.35, "share_of_its_oxygens_on_Si": 0.71, "share_of_its_oxygens_on_Hf": 0.14}, "Lu": {"effective_coordination_number": 5.73, "oxygen_bond_angstrom": 2.238, "share_of_its_oxygens_on_Si": 0.53, "share_of_its_oxygens_on_Hf": 0.47}}, "Si_O_Si_bridges": 36, "oxygens_on_one_Si": 24, "O_O_bonds": 0}, "structure_from_the_learned_potentials": {"cell_angstrom": [10.5, 10.5, 31.0], "elements": "Si O O O O O Si O O O O O Si Si O Si O O O Si O O O Si O Si Si Si O O Si Si O Si Si Si O O O Si Si O Si O O Si O O O O O Si O Si O O O O Si O Si O Si O O O O O O O O O O O O O O O Hf Hf O O O O O Hf Hf Hf Hf O O O O O O O Hf O Hf Hf O Hf O Hf Hf O O O O O Hf O O O O O O Hf O O O Hf O O Hf Hf O Hf O O Hf O Hf Hf O Hf O O O O O O Hf Hf O Lu La La La O O Lu O La O O O O Lu O O Lu O O O O Lu O O Lu O La La O", "tags": "110111110011111110000100100001110110001000001000001010101010001011100111111222121221212111212211212222212221112112122112121111122212212211122211111111111111111111111111111111", "positions_angstrom": [[6.926, 1.454, 16.331], [10.195, 2.652, 12.844], [5.498, 1.942, 7.895], [6.413, 7.053, 20.014], [6.949, 2.652, 15.227], [5.382, 6.419, 10.792], [2.638, 6.931, 9.502], [2.44, 5.144, 14.88], [8.62, 5.064, 6.796], [3.021, 6.167, 8.102], [3.912, 1.559, 12.616], [8.343, 3.913, 11.26], [5.142, 8.046, 10.636], [2.472, 3.746, 15.728], [2.781, 5.82, 10.692], [10.084, 7.271, 18.599], [2.196, 3.186, 11.798], [2.45, 4.68, 5.893], [6.457, 4.384, 8.124], [3.416, 8.642, 6.356], [3.221, 0.674, 7.535], [8.402, 5.767, 9.275], [1.993, 8.897, 7.152], [6.089, 3.212, 7.073], [3.346, 8.551, 18.142], [8.752, 9.887, 7.418], [2.376, 6.126, 6.587], [6.188, 8.374, 7.907], [5.011, 3.895, 6.07], [3.742, 1.662, 10.012], [9.851, 3.217, 11.39], [3.649, 2.591, 11.38], [9.232, 0.253, 6.118], [8.951, 5.4, 10.761], [1.549, 8.904, 13.796], [0.744, 7.982, 7.679], [3.233, 3.182, 7.888], [9.786, 8.64, 7.59], [1.128, 7.567, 9.242], [7.53, 5.58, 7.911], [8.826, 3.444, 6.697], [0.48, 1.343, 7.736], [0.002, 1.269, 6.176], [3.533, 9.895, 5.326], [7.606, 5.522, 14.991], [3.462, 3.5, 6.289], [7.404, 2.807, 6.225], [4.726, 8.61, 7.29], [8.807, 0.345, 8.737], [3.287, 2.171, 5.382], [9.488, 8.765, 18.384], [3.953, 1.818, 8.437], [4.677, 6.818, 16.255], [2.821, 0.724, 5.929], [5.823, 0.277, 15.902], [9.991, 2.781, 5.769], [1.641, 4.135, 17.078], [9.069, 2.975, 8.239], [4.267, 5.405, 11.393], [6.768, 6.92, 7.489], [9.789, 1.638, 8.796], [0.836, 6.633, 6.749], [0.462, 3.52, 18.028], [7.237, 9.408, 7.244], [4.649, 3.853, 11.08], [10.152, 1.963, 10.339], [0.021, 4.702, 10.951], [3.229, 7.18, 5.675], [1.272, 0.677, 5.415], [8.916, 6.714, 11.634], [4.05, 3.53, 16.065], [6.209, 8.564, 9.504], [3.571, 5.259, 21.973], [8.845, 5.383, 22.012], [8.841, 1.797, 22.026], [9.954, 5.32, 25.625], [1.897, 5.326, 25.664], [7.465, 3.578, 23.856], [2.379, 1.58, 19.868], [0.749, 0.07, 25.245], [9.57, 3.614, 17.279], [9.991, 3.569, 23.667], [1.898, 8.819, 25.664], [8.908, 0.411, 19.877], [4.698, 5.332, 25.606], [10.256, 0.063, 21.468], [3.329, 8.824, 24.129], [10.149, 3.699, 21.456], [2.448, 5.364, 20.17], [3.669, 10.43, 20.039], [4.7, 1.831, 25.607], [8.904, 8.836, 21.808], [9.991, 7.072, 23.668], [4.74, 7.076, 23.647], [0.781, 1.962, 21.285], [3.548, 1.754, 21.909], [8.582, 5.327, 24.152], [0.717, 4.245, 19.493], [8.581, 1.827, 24.152], [0.749, 7.072, 25.246], [7.467, 7.079, 23.856], [5.99, 0.08, 25.239], [4.698, 8.829, 25.603], [2.454, 8.785, 20.206], [0.75, 3.571, 25.246], [2.211, 0.072, 23.846], [4.739, 3.575, 23.651], [3.424, 5.542, 18.349], [0.913, 8.406, 15.215], [6.068, 3.369, 19.968], [5.991, 3.578, 25.239], [3.351, 3.534, 20.071], [6.088, 5.221, 21.65], [7.138, 5.329, 25.669], [1.103, 10.353, 19.761], [2.213, 3.575, 23.849], [9.954, 8.828, 25.624], [5.038, 7.069, 18.22], [6.118, 1.816, 21.957], [1.9, 1.821, 25.664], [6.284, 1.928, 17.768], [5.991, 7.079, 25.236], [1.709, 2.518, 15.023], [9.048, 6.637, 19.73], [5.134, 7.106, 21.647], [7.272, 5.168, 19.983], [3.595, 8.847, 22.01], [3.33, 1.824, 24.132], [7.141, 1.831, 25.674], [7.463, 0.081, 23.857], [4.806, 3.496, 21.601], [7.138, 8.83, 25.67], [3.329, 5.326, 24.132], [5.0, 0.054, 21.604], [2.21, 7.074, 23.844], [8.581, 8.83, 24.15], [6.142, 8.875, 21.713], [1.028, 7.218, 19.493], [0.897, 5.428, 21.627], [4.738, 0.077, 23.65], [9.958, 1.821, 25.62], [9.989, 0.068, 23.665], [10.15, 7.058, 21.588], [7.463, 1.868, 20.459], [3.065, 9.409, 14.088], [4.951, 0.006, 18.016], [5.072, 10.27, 13.709], [5.407, 5.129, 14.902], [9.576, 8.875, 11.769], [8.438, 0.872, 16.617], [3.728, 7.096, 20.205], [9.91, 0.353, 18.007], [3.647, 8.128, 9.923], [9.124, 7.233, 15.036], [8.55, 8.861, 13.506], [3.986, 5.608, 12.938], [10.338, 6.577, 17.199], [0.916, 8.728, 21.651], [4.703, 3.507, 18.143], [8.64, 3.561, 20.089], [1.252, 7.674, 12.727], [7.503, 8.925, 19.885], [0.78, 10.164, 13.054], [0.818, 1.955, 18.366], [6.263, 0.26, 19.905], [5.337, 8.884, 11.955], [1.618, 1.621, 13.197], [10.331, 5.476, 14.147], [6.213, 5.284, 18.233], [1.525, 5.525, 12.887], [3.544, 1.68, 18.238], [9.088, 3.675, 15.032], [2.224, 6.918, 16.593], [6.204, 8.721, 18.111]]}, "structure_after_r2SCAN": {"cell_angstrom": [10.5, 10.5, 31.0], "elements": "Si O O O O O Si O O O O O Si Si O Si O O O Si O O O Si O Si Si Si O O Si Si O Si Si Si O O O Si Si O Si O O Si O O O O O Si O Si O O O O Si O Si O Si O O O O O O O O O O O O O O O Hf Hf O O O O O Hf Hf Hf Hf O O O O O O O Hf O Hf Hf O Hf O Hf Hf O O O O O Hf O O O O O O Hf O O O Hf O O Hf Hf O Hf O O Hf O Hf Hf O Hf O O O O O O Hf Hf O Lu La La La O O Lu O La O O O O Lu O O Lu O O O O Lu O O Lu O La La O", "tags": "110111110011111110000100100001110110001000001000001010101010001011100111111222121221212111212211212222212221112112122112121111122212212211122211111111111111111111111111111111", "positions_angstrom": [[6.417, 1.045, 16.289], [9.862, 2.405, 12.78], [5.498, 1.942, 7.895], [5.807, 6.588, 19.914], [6.49, 2.167, 15.11], [5.268, 6.308, 10.796], [2.568, 6.87, 9.513], [2.128, 4.638, 14.73], [8.62, 5.064, 6.796], [3.021, 6.167, 8.102], [3.775, 1.404, 12.581], [8.131, 3.822, 11.198], [5.078, 7.931, 10.609], [2.025, 3.236, 15.56], [2.682, 5.699, 10.636], [9.459, 6.779, 18.42], [1.973, 2.949, 11.757], [2.45, 4.68, 5.893], [6.457, 4.384, 8.124], [3.416, 8.642, 6.356], [3.221, 0.674, 7.535], [8.348, 5.792, 9.31], [1.993, 8.897, 7.152], [6.089, 3.212, 7.073], [2.677, 8.103, 17.984], [8.752, 9.887, 7.418], [2.376, 6.126, 6.587], [6.188, 8.374, 7.907], [5.011, 3.895, 6.07], [3.686, 1.593, 9.99], [9.637, 3.131, 11.387], [3.472, 2.46, 11.389], [9.232, 0.253, 6.118], [8.719, 5.362, 10.84], [1.027, 8.672, 13.544], [0.744, 7.982, 7.679], [3.233, 3.182, 7.888], [9.786, 8.64, 7.59], [1.097, 7.531, 9.222], [7.53, 5.58, 7.911], [8.826, 3.444, 6.697], [0.48, 1.343, 7.736], [0.002, 1.269, 6.176], [3.533, 9.895, 5.326], [7.192, 5.116, 14.78], [3.462, 3.5, 6.289], [7.404, 2.807, 6.225], [4.726, 8.61, 7.29], [8.807, 0.345, 8.737], [3.287, 2.171, 5.382], [8.857, 8.281, 18.332], [3.953, 1.818, 8.437], [4.076, 6.42, 16.145], [2.821, 0.724, 5.929], [5.26, -0.105, 15.881], [9.991, 2.781, 5.769], [1.069, 3.632, 16.833], [9.069, 2.975, 8.239], [4.122, 5.312, 11.407], [6.768, 6.92, 7.489], [9.789, 1.638, 8.796], [0.836, 6.633, 6.749], [-0.098, 3.038, 17.825], [7.237, 9.408, 7.244], [4.47, 3.744, 11.15], [10.122, 1.961, 10.323], [-0.212, 4.657, 11.035], [3.229, 7.18, 5.675], [1.272, 0.677, 5.415], [8.501, 6.612, 11.795], [3.583, 3.004, 15.966], [6.191, 8.479, 9.515], [2.855, 4.806, 21.817], [8.11, 4.914, 21.831], [8.134, 1.322, 21.859], [9.223, 4.847, 25.458], [1.166, 4.852, 25.498], [6.734, 3.104, 23.69], [1.75, 1.125, 19.737], [0.018, -0.403, 25.078], [9.01, 3.151, 17.085], [9.26, 3.096, 23.501], [1.167, 8.346, 25.498], [8.261, -0.047, 19.725], [3.968, 4.858, 25.439], [9.572, -0.4, 21.31], [2.598, 8.351, 23.963], [9.473, 3.225, 21.285], [1.779, 4.913, 19.992], [3.01, 9.953, 19.886], [3.969, 1.358, 25.441], [8.206, 8.362, 21.656], [9.26, 6.598, 23.502], [4.009, 6.603, 23.481], [0.092, 1.504, 21.125], [2.843, 1.288, 21.744], [7.851, 4.854, 23.986], [0.114, 3.778, 19.28], [7.85, 1.354, 23.985], [0.018, 6.599, 25.08], [6.736, 6.606, 23.69], [5.259, -0.394, 25.073], [3.968, 8.356, 25.437], [1.794, 8.312, 20.026], [0.02, 3.098, 25.08], [1.48, -0.402, 23.68], [4.008, 3.102, 23.485], [2.778, 5.08, 18.175], [0.468, 8.17, 15.002], [5.428, 2.959, 19.852], [5.26, 3.105, 25.073], [2.705, 3.09, 19.916], [5.387, 4.768, 21.537], [6.408, 4.856, 25.502], [0.46, 9.903, 19.636], [1.482, 3.102, 23.683], [9.223, 8.354, 25.457], [4.399, 6.605, 18.11], [5.424, 1.361, 21.776], [1.17, 1.348, 25.497], [5.782, 1.537, 17.722], [5.26, 6.606, 25.07], [1.324, 2.007, 14.814], [8.452, 6.088, 19.54], [4.47, 6.658, 21.504], [6.641, 4.717, 19.893], [2.89, 8.369, 21.848], [2.6, 1.351, 23.966], [6.411, 1.358, 25.508], [6.732, -0.392, 23.691], [4.131, 3.053, 21.454], [6.408, 8.357, 25.503], [2.598, 4.853, 23.965], [4.325, -0.402, 21.454], [1.48, 6.601, 23.678], [7.85, 8.357, 23.984], [5.455, 8.429, 21.58], [0.423, 6.72, 19.263], [0.186, 4.959, 21.446], [4.007, -0.396, 23.484], [9.228, 1.348, 25.454], [9.258, -0.406, 23.498], [9.455, 6.587, 21.431], [6.785, 1.413, 20.256], [2.353, 9.665, 13.699], [4.315, -0.449, 17.906], [4.644, 10.05, 13.712], [4.95, 4.705, 14.891], [8.351, 8.951, 11.81], [7.877, 0.374, 16.548], [3.104, 6.635, 20.031], [9.346, -0.159, 17.891], [3.585, 8.067, 9.95], [8.688, 6.864, 14.689], [7.642, 8.761, 13.658], [3.818, 5.536, 12.941], [9.705, 6.2, 16.959], [0.215, 8.226, 21.452], [4.095, 3.078, 18.048], [8.003, 3.09, 19.912], [1.263, 7.327, 12.67], [6.856, 8.482, 19.743], [0.017, 9.751, 12.756], [0.243, 1.481, 18.19], [5.597, -0.205, 19.76], [5.399, 8.812, 11.881], [1.294, 1.137, 12.972], [10.018, 5.162, 14.017], [5.589, 4.854, 18.083], [1.298, 5.237, 12.805], [2.954, 1.24, 18.14], [8.641, 3.298, 14.852], [1.621, 6.464, 16.392], [5.526, 8.262, 18.018]]}, "run_times": ["melt and quench of 2 cells with the learned potential PET-MAD, 64 runs (174 atoms): 2,757 to 5,370 s each on 4 vCPUs (AMD EPYC, Intel Xeon).", "r²SCAN relaxation, 128 runs (174 atoms): 119 to 1,285 s each on 16 vCPUs (AMD EPYC, Intel Xeon).", "HSE06 single point, 3 runs (174 atoms): 583 to 1,109 s each on 16 vCPUs (AMD EPYC, Intel Xeon)."]}